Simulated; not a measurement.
{"formula": "Ca2Sc4Bi3O2", "space_group": "I4/mmm", "property": "orbital make-up of the electronic states", "method": {"name": "r²SCAN, with Löwdin's projections of the states", "program": "our DFT code", "known_error": "In our tests on 61 crystals, our DFT code and VASP agreed within 0.05 eV on a centre and 1 point on a share nine times in ten, but another choice of orbitals often changes a share by 10 to 60% of itself, and typically moves a centre by 0.1 eV, or by 0.3 for an early metal's d and 0.7 for a metal's p."}, "notes": ["Our DFT code projects the states on free atoms' orbitals, made orthogonal by Löwdin's method, and our own script averages over energy, so counts and shares are approximate.", "A shell's centre is the mean energy of the middle 80% of its filled states, over all its element's atoms, and its marks are the means around their 10% and 90% points. Its count includes its share of the bonds, so a formally empty shell has one too.", "What a shell has below the lowest energy that is counted, as in the 2s bands of N, O and F, is left out, so its count can be short.", "Energies are from the Fermi level, and states are counted down to −12 eV, or −17 for Bi 6s. A shell may have gaps between its marks, so its centre is a mean and needn't be a level. Weight in a distant band can pull a mark far out, and the centre too.", "Densities of states are of both spins, and are converged to about 5%, except beside narrow peaks and in dips. Those at the Fermi level are averaged over about 0.1 eV, so beside a steep edge they take in its tail.", "The rest of the states lies in shells that aren't named, such as most elements' outer s, or in no orbital, as between the atoms. Most metals' empty p shells aren't projected on, so their neighbours' counts and shares take in part of that weight.", "The empty d shell of Ca is projected on for the shares, and not for the counts.", "The d shells of Ca and Sc are wide enough to take in part of the neighbours' states, so their weight in the filled states and at the Fermi level can be too high.", "These states are calculated without spin–orbit coupling, which would split Bi 6p."], "caution": "The crystal's structure or ground state is in some doubt; see the notes after the results.", "values": {"filled_shells": {"Sc 3d": {"electrons_per_atom": 1.8, "centre_eV": -2.66, "lower_mark_eV": -6.5, "upper_mark_eV": -0.2}, "Bi 6s": {"electrons_per_atom": 1.7, "centre_eV": -11.78, "lower_mark_eV": -12.2, "upper_mark_eV": -10.8}, "Bi 6p": {"electrons_per_atom": 4.4, "centre_eV": -3.18, "lower_mark_eV": -4.6, "upper_mark_eV": -2.1}, "O 2p": {"electrons_per_atom": 5.1, "centre_eV": -5.94, "lower_mark_eV": -6.7, "upper_mark_eV": -4.8}}, "states_at_the_fermi_level_per_eV_per_atom": 0.33, "mean_states_per_eV_per_atom_in_ranges_from_the_fermi_level": {"−1.5 to 0 eV": 0.19, "−0.3 to 0 eV": 0.4, "0 to 0.3 eV": 0.41, "0 to 1.5 eV": 0.88}, "shares_at_the_fermi_level_percent": {"Sc 3d": 82, "Ca 3d": 6, "Bi 6p": 4, "O 2p": 2, "the rest": 5}, "states_at_the_fermi_level_per_eV_per_atom_of_its_element": {"Ca 3d": 0.12, "Sc 3d": 0.75, "Bi 6s": 0.003, "Bi 6p": 0.047, "O 2p": 0.041}}, "structure": {"cell": {"a": 4.429, "c": 24.913}, "sites": [["Ca", "4e", 0, 0, 0.308], ["Sc", "8g", 0, 0.5, 0.0827], ["Bi", "2a", 0, 0, 0], ["Bi", "4e", 0, 0, 0.1736], ["O", "4e", 0, 0, 0.4077]], "relaxed_in": "r²SCAN", "starting_structure": "a calculated one from the Alexandria database"}, "ground_state": {"method": "r²SCAN", "program": "our DFT code", "energy_above_hull_meV_per_atom": 59, "magnetic_order": "antiferromagnetic"}, "notes_on_the_results": {"notes": ["Within 1.5 eV of the Fermi level the density of states, per eV and atom and averaged over about 0.1 eV, is highest (1.14) at +1.00 eV. Within 1.5 eV of the Fermi level it is lowest (0.006) at −1.20 eV.", "The remaining notes are on the crystal's structure and ground state.", "Only some starts reach its moments, and DFT often gives such a metal moments that the real one lacks, so this one's may not be real."]}, "run_times": {"this_property": ["Our DFT code, r²SCAN single point with density of states, 2 runs (11 atoms, 8×8×8 k-mesh, 15×15×15 k-mesh for the density of states, spin-polarised): 2.5 to 2.7 min each on 16 vCPUs (AMD EPYC).", "Of these, the runs added for the analysis of the shells (methods run: r²SCAN) used 43 vCPU-minutes.", "Of these, the runs added for the analysis of the Fermi level (methods run: r²SCAN) used 40 vCPU-minutes.", "A calculation may also rest on runs that weren't added for it."]}}